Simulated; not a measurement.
{"formula": "Rb3Co(CN)6", "space_group": "P2_1/c", "property": "band gap", "method": {"name": "HSE06, without phonons or spin–orbit coupling, but for the values that name the coupling", "program": "dft", "known_error": "In our tests on eight compounds of Cr, Fe, Co or Ni without moments, HSE06's gap was always wider than the measured one, by 0.5 to 2.3 eV, about as much as it lay above plain r²SCAN's."}, "notes": ["If this gap lies between the filled and the empty d levels of Co, HSE06 may overstate it, since in pyrite it sets such levels over 1 eV farther apart than GW does (Zhang and Jiang, 2021, Front. Chem. 9, 747972).", "HSE06's band edges were sought on its k-mesh, at points where the ground state's bands lie at or near their edges, and where its own levels pointed to a narrower gap. So a place that symmetry doesn't fix is usually taken from those bands, and is only rough.", "Coordinates of k are in the reciprocal axes of the conventional cell.", "The remaining notes are on the crystal's structure and ground state.", "r²SCAN puts the magnetic metals Cr, Fe and Co too low in energy beside many of their compounds, so this crystal's energy above the hull may be too high."], "values": {"band_gap_eV": 6.87, "gap_type": "indirect, but nearly direct", "valence_top_at": "zone-boundary point k = (0.5, 0, 0)", "conduction_bottom_at": "near k = (0.3, 0, −0.3)", "least_direct_gap_eV": 6.89, "least_direct_gap_at": "zone-boundary point k = (0.5, 0.5, −0.5)", "band_gap_with_spin_orbit_eV": 6.84}, "structure": {"cell": {"a": 7.242, "b": 10.615, "c": 8.688, "beta": 108.04}, "sites": [["Rb", "2a", 0, 0, 0], ["Rb", "4e", 0.4986, 0.2281, 0.1269], ["Co", "2c", 0, 0, 0.5], ["C", "4e", 0.1163, 0.6592, 0.0228], ["C", "4e", 0.1738, 0.0556, 0.3925], ["C", "4e", 0.181, 0.0463, 0.6983], ["N", "4e", 0.1952, 0.7439, 0.5406], ["N", "4e", 0.2811, 0.0895, 0.3254], ["N", "4e", 0.2936, 0.0731, 0.8219]], "relaxed_in": "r²SCAN", "starting_structure": "a calculated one from the Materials Cloud three-dimensional crystals database, as copied in the data set Massive Atomic Diversity"}, "ground_state": {"method": "r²SCAN", "program": "dft", "energy_above_hull_meV_per_atom": 38, "band_gap_eV": 4.84, "magnetic_order": "none"}, "notes_on_the_results": {"notes": ["The gap with spin–orbit coupling is HSE06's, less the 0.03 eV that the coupling takes from the gap in r²SCAN on this structure."]}, "run_times": {"this_property": ["HSE06 single point with band energies (32 atoms, 12 k-points, bands at 9 k-points): 58 s on 16 vCPUs (AMD EPYC).", "r²SCAN+SOC single point with band energies (32 atoms, 20 k-points, with a search for the band edges over many further k-points): 45 s on 16 vCPUs (AMD EPYC).", "Together these used 27 vCPU-minutes.", "Of these, the runs added for a study of the band edges with spin–orbit coupling (methods run: r²SCAN+SOC) used 12 vCPU-minutes.", "A calculation may also rest on runs that weren't added for it."]}}